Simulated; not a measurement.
{"formula": "AgAuZn14", "space_group": "Amm2", "property": "optical response and colour of a metal", "method": {"name": "r²SCAN", "program": "dft", "known_error": "In our tests on 21 metals, its reflectance near 633 nm missed the measured one by 4 percentage points in the median, but by 19 to 28 in copper, TiN and AuAl₂, and in an earlier test by 38 in VN."}, "notes": ["The spectrum is that of independent particles, without local fields or spin–orbit coupling. The free electrons' damping isn't calculated, but taken as 0.1 eV. The transitions between bands are smeared by 0.1 eV, and their lifetimes, which would smooth peaks and dips, are left out.", "A reflectance is a flat surface's at normal incidence, and the colour is that of its mirror reflection in daylight. They and ε are means over polarisations. The film is free-standing and has that mean ε, and the sunlight is AM1.5G. The sphere is far smaller than the wavelength, and a value for a range is a mean over photon energy.", "The lowest plasmon is taken as the first energy at which ε₁ rises through zero with an ε₂ under 2, or under 5 if that zero is sharp. The strongest peak of energy loss can lie far higher. Over 8 eV ε₁ often grazes zero, so the plasmon can be many eV wide, and another zero could have counted. Its energy hasn't been tested against measurement."], "structure": {"cell": {"a": 8.683, "b": 5.616, "c": 9.548}, "sites": [["Ag", "2a", 0, 0, 0], ["Au", "2a", 0, 0, 0.497], ["Zn", "2b", 0.5, 0, 0.1678], ["Zn", "2b", 0.5, 0, 0.6666], ["Zn", "4c", 0.2541, 0, 0.3315], ["Zn", "4c", 0.2577, 0, 0.8329], ["Zn", "4d", 0, 0.2449, 0.7504], ["Zn", "4e", 0.5, 0.2487, 0.4192], ["Zn", "8f", 0.255, 0.2495, 0.5856]], "relaxed_in": "r²SCAN", "starting_structure": "a calculated one from the Alexandria database"}, "values": {"unscreened_plasma_energy_of_free_electrons_eV": 7.21, "least_unscreened_plasma_energy_over_polarisations_eV": 7.08, "polarisation_of_plasmon_and_onset": "none, as they are those of the mean ε", "lowest_plasmon_eV": 11.38, "interband_onset_eV": null, "reflectance_percent": {"450 nm": 85, "550 nm": 81, "633 nm": 80, "650 nm": 80}, "permittivity_at_633_nm": {"ε1": -33, "ε2": 35}, "interband_ε2": {"0.5 eV": 107, "0.75 eV": 43, "1 eV": 50, "1.25 eV": 69, "1.5 eV": 60, "2 eV": 33, "3 eV": 8.3, "5 eV": 2.1}, "plasmonic_quality_−ε1/ε2_at_633_nm": 0.93, "colour_CIELAB": {"L*": 92, "a*": 0, "b*": -3, "C*": 3}, "sunlight_absorbed_by_an_opaque_piece_percent": 19, "daylight_through_a_10_nm_film_percent": 9, "width_of_hyperbolic_range_eV": 0.0, "absorption_of_a_small_sphere_in_water_um2_per_um3": {"400 to 700 nm": 5.0, "700 to 1350 nm": 2.0}, "mean_interband_ε2_from_800_to_2500_nm": 61}, "ground_state": {"method": "r²SCAN", "program": "dft", "energy_above_hull_meV_per_atom": 34, "magnetic_order": "none"}, "notes_on_the_results": {"notes": ["The free electrons' plasma energy is 7.21 eV (7.1 along a, 7.4 along b and 7.2 along c). With the transitions between bands, the lowest plasmon lies at 11.38 eV, where the mean ε₁ rises through zero and ε₂, with the free electrons' part, is 1.1.", "Up to 8 eV, the mean ε₂ of the transitions between bands has a local peak of 69 at 1.3 eV. It is already over 1 at 0.3 eV, the lowest energy that is looked at, so no onset is given. A clear window, in which it stays under 1 just above the plasmon, is looked for only where the plasmon lies under 5 eV.", "At 633 nm, depending on the polarisation, it reflects 77% along a, 82% along b and 80% along c, a contrast of 6 points by the unrounded values.", "The absorption of a small sphere of it in water has no strong, clear peak between 0.5 and 5 eV, but rises to 122 μm² per μm³ by 5 eV. The sphere's plasmon needs ε₁ near −3.5 and a small ε₂."]}, "run_times": {"this_property": ["r²SCAN single point with independent-particle optics (16 atoms, 288 k-points, 144-point k-mesh for the optics, 179 bands, k·p interpolation between the k-points): 58 s on 16 vCPUs (AMD EPYC)."]}}